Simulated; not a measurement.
{"material": "amorphous Ca₀.₅P₀.₅O₁.₅N₀.₁₇ on Ge", "family": "amorphous insulators on silicon, germanium and other cubic channels", "design": {"channel": "Ge", "host": "Ca", "guest": "P", "share": 0.5, "nitrogen": 0.1}, "what": "one periodic stack of amorphous Ca₀.₅P₀.₅O₁.₅N₀.₁₇ and Ge(001), with two interfaces", "formula": "Ca26Ge88N10O92P26", "method": "A stack is periodic, with two abrupt interfaces on Ge(001), and has no native oxide, interlayer, hydrogen or fixed charge. The insulator has just enough extra anions to take the electrons of the faces' cut bonds. The insulator was melted and quenched between the faces by the learned potential PET-MAD, with every mass set to 25 u, under restraints that keep the channel whole, its back bonds free of anions, the anions apart and the film unpolarised. Then r²SCAN relaxed it for up to about eight steps at one k-point, with the channel's inner planes held, and lined up the two sides by the potentials at their atoms. The insulator's edges are medians over 6 cells of the glass alone, which PET-MAD quenched and r²SCAN relaxed. They are from PBE0 with 1/ε∞ of exact exchange, in one snapshot of PET-MAD's zero-point and 300 K vibrations. The channel's edges are HSE06's at r²SCAN's lattice, with the valence edge raised as spin–orbit coupling raises r²SCAN's. The code is our DFT code, but for the channel's lattice and spin–orbit shift and the glass's ε∞, which are VASP's.", "check_against_measurements": {"summary": "This method failed its check, against internal photoemission from one group on 12 channels and photoemission from seven groups on silicon. Between channels, a change in the insulator's conduction edge over the channel's valence edge was 0.68 eV off (root mean square), where 0.5 was allowed and predicting no change gives 0.70. A change of insulator was 0.69 eV off for electrons, against 0.64, and 0.87 for holes, against 0.92. Without silica, both were about twice as far off as predicting no change. Against internal photoemission, the conduction edges of insulators other than silica lay 0.5 eV too low on silicon, on average, and 0.5 eV too high on germanium. Barriers for holes were 0.7 eV too high on average, and Al₂O₃'s and HfO₂'s on silicon 0.9 to 2.3 eV too high. Nine of the alloy channels weren't compared, SiGe among them. The channel's gap, which the barrier for electrons subtracts, is unchecked, as are the density, the permittivity and the bonds.", "properties": {}}, "caveats": ["The potential feels no long-range field, and it sets where the ions near the interface end up, and so the interface's dipole. Melting eight pairs again in r²SCAN moved their mean barriers by up to 0.7 eV, and the standard errors leave that out.", "A stack has a gap if r²SCAN gives it over 0.3 eV at its one k-point. The others are averaged in, and the mean is unsound if they are the majority.", "By our own rule, a cell is partly crystallised if its cations' strongest Bragg peak is over half a perfect crystal's. Glassy ones have 0.15 to 0.4 of it, and some lie between.", "The hybrid's gaps of these glasses can miss those of real films by about 2 eV either way. Silica's is 9.9 eV against a measured 8.9 (Afanas'ev and Stesmans, 2000)."], "this_stack": {"electron_barrier_ev": 3.96, "hole_barrier_ev": 3.086, "r2scan_gap_at_one_k_point_ev": 0.384}, "mean_of_all_stacks": {"electron_barrier_ev": 4.01, "hole_barrier_ev": 3.037, "percent_with_a_gap": 50.0}, "partly_crystallised": false, "strongest_bragg_peak_of_the_cations": 0.155, "mean_atom_of_the_channel_faces": {"bonds_to_insulator_anions": 1.875, "bonds_to_insulator_cations": 0.0, "bonds_along_the_face": 0.0, "share_with_under_four_bonds": 0.125}, "largest_force_left_ev_angstrom": 0.627, "quench_ps": 13.8, "structure_from_learned_potential": {"lattice_angstrom": [[11.361, 0.0, 0.0], [0.0, 11.361, 0.0], [0.0, 0.0, 35.548]], "sites_fractional": [["Ge", 0.9385, 0.9384, 0.403], ["Ge", 0.2473, 0.2386, 0.4062], ["Ge", 0.0325, 0.5151, 0.4079], ["Ge", 0.2262, 0.7229, 0.4022], ["Ge", 0.5117, 0.0197, 0.4024], ["Ge", 0.7234, 0.2407, 0.4026], ["Ge", 0.5282, 0.5415, 0.4015], ["Ge", 0.7474, 0.7431, 0.3912], ["Ge", 0.1302, 0.3754, 0.3636], ["Ge", 0.3708, 0.1233, 0.361], ["Ge", 0.1146, 0.8704, 0.3635], ["Ge", 0.3757, 0.6312, 0.3596], ["Ge", 0.6261, 0.3864, 0.361], ["Ge", 0.8724, 0.1191, 0.3654], ["Ge", 0.6226, 0.885, 0.3587], ["Ge", 0.8912, 0.614, 0.3603], ["Ge", 0.0007, 0.2488, 0.3237], ["Ge", 0.2443, 0.9968, 0.3222], ["Ge", 0.0008, 0.7493, 0.3197], ["Ge", 0.2533, 0.4979, 0.3212], ["Ge", 0.499, 0.2535, 0.3219], ["Ge", 0.7526, 0.0054, 0.3199], ["Ge", 0.4993, 0.7533, 0.3198], ["Ge", 0.7535, 0.5006, 0.3202], ["Ge", 0.125, 0.125, 0.2796], ["Ge", 0.375, 0.375, 0.2796], ["Ge", 0.125, 0.625, 0.2796], ["Ge", 0.375, 0.875, 0.2796], ["Ge", 0.625, 0.125, 0.2796], ["Ge", 0.875, 0.375, 0.2796], ["Ge", 0.625, 0.625, 0.2796], ["Ge", 0.875, 0.875, 0.2796], ["Ge", 0.0, 0.0, 0.2397], ["Ge", 0.25, 0.25, 0.2397], ["Ge", 0.0, 0.5, 0.2397], ["Ge", 0.25, 0.75, 0.2397], ["Ge", 0.5, 0.0, 0.2397], ["Ge", 0.75, 0.25, 0.2397], ["Ge", 0.5, 0.5, 0.2397], ["Ge", 0.75, 0.75, 0.2397], ["Ge", 0.125, 0.375, 0.1997], ["Ge", 0.375, 0.125, 0.1997], ["Ge", 0.125, 0.875, 0.1997], ["Ge", 0.375, 0.625, 0.1997], ["Ge", 0.625, 0.375, 0.1997], ["Ge", 0.875, 0.125, 0.1997], ["Ge", 0.625, 0.875, 0.1997], ["Ge", 0.875, 0.625, 0.1997], ["Ge", 0.0, 0.25, 0.1598], ["Ge", 0.25, 0.0, 0.1598], ["Ge", 0.0, 0.75, 0.1598], ["Ge", 0.25, 0.5, 0.1598], ["Ge", 0.5, 0.25, 0.1598], ["Ge", 0.75, 0.0, 0.1598], ["Ge", 0.5, 0.75, 0.1598], ["Ge", 0.75, 0.5, 0.1598], ["Ge", 0.125, 0.125, 0.1198], ["Ge", 0.375, 0.375, 0.1198], ["Ge", 0.125, 0.625, 0.1198], ["Ge", 0.375, 0.875, 0.1198], ["Ge", 0.625, 0.125, 0.1198], ["Ge", 0.875, 0.375, 0.1198], ["Ge", 0.625, 0.625, 0.1198], ["Ge", 0.875, 0.875, 0.1198], ["Ge", 0.0015, 0.0054, 0.0781], ["Ge", 0.2509, 0.2492, 0.0777], ["Ge", 0.0118, 0.494, 0.0806], ["Ge", 0.257, 0.7472, 0.0781], ["Ge", 0.5089, 0.9893, 0.0788], ["Ge", 0.7575, 0.2412, 0.0798], ["Ge", 0.5016, 0.5, 0.0823], ["Ge", 0.7506, 0.7497, 0.0798], ["Ge", 0.1307, 0.3818, 0.0346], ["Ge", 0.3872, 0.1195, 0.0426], ["Ge", 0.1399, 0.8872, 0.0411], ["Ge", 0.3854, 0.615, 0.0385], ["Ge", 0.6367, 0.3795, 0.0469], ["Ge", 0.8781, 0.1283, 0.0333], ["Ge", 0.6287, 0.863, 0.0347], ["Ge", 0.891, 0.6273, 0.0461], ["Ge", 0.9706, 0.2964, 0.9946], ["Ge", 0.2637, 0.0119, 0.9991], ["Ge", 0.0007, 0.7668, 0.0081], ["Ge", 0.2903, 0.4744, 0.9944], ["Ge", 0.5046, 0.2658, 0.0094], ["Ge", 0.7815, 0.9608, 0.9956], ["Ge", 0.5491, 0.6909, 0.9973], ["Ge", 0.7687, 0.5, 0.0099], ["P", 0.0664, 0.6506, 0.9328], ["Ca", 0.4064, 0.0416, 0.9096], ["O", 0.9878, 0.6997, 0.722], ["O", 0.3802, 0.1091, 0.8478], ["O", 0.8627, 0.4089, 0.9788], ["O", 0.2989, 0.855, 0.8748], ["N", 0.5871, 0.5933, 0.7509], ["Ca", 0.7326, 0.8859, 0.8209], ["O", 0.3282, 0.7542, 0.6991], ["O", 0.8586, 0.269, 0.5481], ["O", 0.7303, 0.2843, 0.4494], ["O", 0.0004, 0.446, 0.8542], ["P", 0.0917, 0.0861, 0.4581], ["O", 0.0794, 0.5201, 0.9304], ["O", 0.6148, 0.0438, 0.6896], ["Ca", 0.3301, 0.3857, 0.8773], ["Ca", 0.7451, 0.9227, 0.7229], ["N", 0.529, 0.1162, 0.5852], ["O", 0.1871, 0.14, 0.9111], ["P", 0.9543, 0.4282, 0.6858], ["P", 0.1767, 0.4586, 0.5643], ["Ca", 0.2102, 0.4328, 0.7445], ["O", 0.5261, 0.9501, 0.8274], ["O", 0.2591, 0.4825, 0.5979], ["O", 0.8018, 0.5819, 0.728], ["Ca", 0.6664, 0.3843, 0.8429], ["Ca", 0.2325, 0.2333, 0.5091], ["O", 0.5221, 0.8946, 0.7302], ["O", 0.6443, 0.7077, 0.8402], ["O", 0.5939, 0.2526, 0.9668], ["O", 0.7063, 0.0267, 0.7791], ["Ca", 0.9851, 0.7049, 0.7899], ["Ca", 0.4267, 0.7348, 0.7544], ["Ca", 0.1377, 0.8042, 0.6953], ["N", 0.319, 0.5084, 0.9458], ["P", 0.014, 0.9952, 0.7611], ["O", 0.9947, 0.9923, 0.4492], ["O", 0.5355, 0.3684, 0.7619], ["P", 0.4551, 0.2912, 0.789], ["O", 0.1614, 0.1282, 0.9824], ["Ca", 0.3522, 0.8984, 0.4842], ["O", 0.8172, 0.7577, 0.6814], ["O", 0.6442, 0.6476, 0.4144], ["O", 0.7613, 0.5431, 0.8702], ["N", 0.1466, 0.6071, 0.4259], ["Ca", 0.9172, 0.8874, 0.9119], ["O", 0.1806, 0.6222, 0.775], ["P", 0.8826, 0.6555, 0.6984], ["N", 0.1478, 0.7206, 0.8372], ["O", 0.1629, 0.7236, 0.9098], ["O", 0.5309, 0.2765, 0.6367], ["O", 0.0846, 0.9039, 0.8733], ["O", 0.6021, 0.0955, 0.907], ["O", 0.0271, 0.2574, 0.9479], ["P", 0.3668, 0.7952, 0.6585], ["Ca", 0.4117, 0.454, 0.6406], ["O", 0.7159, 0.2213, 0.7477], ["O", 0.4672, 0.4864, 0.4421], ["O", 0.7867, 0.4824, 0.5498], ["P", 0.2305, 0.632, 0.8148], ["P", 0.5158, 0.484, 0.7343], ["O", 0.4512, 0.5579, 0.8907], ["O", 0.1406, 0.326, 0.5611], ["O", 0.1935, 0.0363, 0.4808], ["Ca", 0.8961, 0.4632, 0.9095], ["O", 0.3745, 0.3425, 0.9997], ["O", 0.7412, 0.9724, 0.9472], ["O", 0.1764, 0.1938, 0.6415], ["O", 0.1669, 0.2956, 0.8503], ["O", 0.1323, 0.127, 0.4177], ["O", 0.0701, 0.0974, 0.7849], ["O", 0.0075, 0.0389, 0.9397], ["P", 0.6771, 0.156, 0.7831], ["O", 0.3607, 0.6616, 0.816], ["O", 0.7307, 0.2165, 0.8172], ["P", 0.5737, 0.3264, 0.93], ["Ca", 0.9004, 0.5668, 0.5983], ["Ca", 0.2575, 0.0997, 0.7421], ["O", 0.4839, 0.9795, 0.447], ["P", 0.4434, 0.0468, 0.8148], ["O", 0.4257, 0.31, 0.5656], ["O", 0.0631, 0.5305, 0.5706], ["O", 0.3112, 0.1194, 0.5676], ["N", 0.7666, 0.5599, 0.7993], ["Ca", 0.4761, 0.7557, 0.868], ["O", 0.6848, 0.3399, 0.9073], ["O", 0.3455, 0.0036, 0.7889], ["O", 0.3328, 0.277, 0.7728], ["O", 0.957, 0.9015, 0.7861], ["O", 0.2425, 0.4912, 0.5278], ["O", 0.6823, 0.6111, 0.9873], ["O", 0.5642, 0.8825, 0.9114], ["Ca", 0.3172, 0.6005, 0.4763], ["P", 0.5011, 0.9712, 0.6949], ["O", 0.1277, 0.2311, 0.7107], ["O", 0.5467, 0.4579, 0.947], ["O", 0.344, 0.9599, 0.9629], ["O", 0.7369, 0.7594, 0.7645], ["O", 0.5108, 0.5042, 0.5813], ["O", 0.8605, 0.7254, 0.8406], ["O", 0.3923, 0.6857, 0.6347], ["Ca", 0.5166, 0.2922, 0.4638], ["O", 0.394, 0.058, 0.698], ["Ca", 0.9428, 0.2538, 0.7499], ["O", 0.0943, 0.6944, 0.9741], ["O", 0.4892, 0.6706, 0.9498], ["O", 0.7551, 0.9502, 0.8804], ["P", 0.1749, 0.8051, 0.8722], ["O", 0.5458, 0.4137, 0.5156], ["O", 0.1188, 0.9431, 0.738], ["O", 0.3158, 0.7723, 0.438], ["O", 0.3087, 0.2726, 0.4495], ["O", 0.7207, 0.1709, 0.6251], ["O", 0.8481, 0.3785, 0.6078], ["N", 0.6471, 0.3201, 0.5752], ["O", 0.3588, 0.7383, 0.5186], ["O", 0.4636, 0.3531, 0.8268], ["O", 0.8574, 0.3381, 0.6919], ["O", 0.5511, 0.4377, 0.6961], ["Ca", 0.8871, 0.3274, 0.4839], ["P", 0.1616, 0.2843, 0.6725], ["P", 0.6085, 0.2119, 0.6072], ["P", 0.101, 0.3977, 0.8318], ["O", 0.0221, 0.4426, 0.7222], ["O", 0.4632, 0.2864, 0.9104], ["P", 0.6595, 0.9774, 0.9099], ["P", 0.0977, 0.1345, 0.9428], ["O", 0.0729, 0.3743, 0.7909], ["O", 0.388, 0.5207, 0.7378], ["O", 0.4471, 0.1625, 0.5145], ["P", 0.4451, 0.5496, 0.9334], ["Ca", 0.172, 0.0886, 0.8448], ["O", 0.2131, 0.4981, 0.8324], ["Ca", 0.3654, 0.647, 0.57], ["P", 0.534, 0.3982, 0.5568], ["O", 0.0418, 0.1904, 0.4802], ["O", 0.587, 0.1598, 0.4085], ["P", 0.7188, 0.6258, 0.7621], ["O", 0.9221, 0.049, 0.7343], ["O", 0.9567, 0.4398, 0.4412], ["N", 0.5233, 0.1592, 0.7901], ["P", 0.4323, 0.1661, 0.5569], ["N", 0.4729, 0.8894, 0.6584], ["O", 0.2613, 0.371, 0.6788], ["O", 0.2538, 0.8624, 0.6437], ["Ca", 0.3462, 0.0515, 0.6303], ["P", 0.7594, 0.6355, 0.8388], ["O", 0.0473, 0.3616, 0.6569], ["Ca", 0.0031, 0.2525, 0.5981], ["O", 0.944, 0.6891, 0.9212], ["P", 0.7875, 0.3632, 0.569], ["Ca", 0.6678, 0.2501, 0.6857], ["N", 0.92, 0.5547, 0.6677], ["O", 0.8954, 0.8554, 0.9836]]}, "structure_after_r2scan": {"lattice_angstrom": [[11.361, 0.0, 0.0], [0.0, 11.361, 0.0], [0.0, 0.0, 35.548]], "sites_fractional": [["Ge", 0.9301, 0.9346, 0.4021], ["Ge", 0.2397, 0.2357, 0.4037], ["Ge", 0.0239, 0.5115, 0.406], ["Ge", 0.2213, 0.7217, 0.4015], ["Ge", 0.5062, 0.0155, 0.402], ["Ge", 0.7182, 0.2378, 0.4032], ["Ge", 0.5199, 0.534, 0.3998], ["Ge", 0.7355, 0.7333, 0.3885], ["Ge", 0.1265, 0.3731, 0.3618], ["Ge", 0.3676, 0.121, 0.36], ["Ge", 0.1115, 0.8747, 0.3634], ["Ge", 0.3718, 0.6296, 0.3582], ["Ge", 0.6236, 0.3818, 0.3598], ["Ge", 0.8721, 0.119, 0.3653], ["Ge", 0.6187, 0.8841, 0.3579], ["Ge", 0.8877, 0.6138, 0.3591], ["Ge", 0.9973, 0.2469, 0.3227], ["Ge", 0.2426, 0.9946, 0.3213], ["Ge", 0.0012, 0.7499, 0.3199], ["Ge", 0.2504, 0.4966, 0.3205], ["Ge", 0.4967, 0.2506, 0.3214], ["Ge", 0.752, 0.0051, 0.3201], ["Ge", 0.4975, 0.7514, 0.3192], ["Ge", 0.751, 0.4992, 0.3198], ["Ge", 0.125, 0.125, 0.2796], ["Ge", 0.375, 0.375, 0.2796], ["Ge", 0.125, 0.625, 0.2796], ["Ge", 0.375, 0.875, 0.2796], ["Ge", 0.625, 0.125, 0.2796], ["Ge", 0.875, 0.375, 0.2796], ["Ge", 0.625, 0.625, 0.2796], ["Ge", 0.875, 0.875, 0.2796], ["Ge", 0.0, 0.0, 0.2397], ["Ge", 0.25, 0.25, 0.2397], ["Ge", 0.0, 0.5, 0.2397], ["Ge", 0.25, 0.75, 0.2397], ["Ge", 0.5, 0.0, 0.2397], ["Ge", 0.75, 0.25, 0.2397], ["Ge", 0.5, 0.5, 0.2397], ["Ge", 0.75, 0.75, 0.2397], ["Ge", 0.125, 0.375, 0.1997], ["Ge", 0.375, 0.125, 0.1997], ["Ge", 0.125, 0.875, 0.1997], ["Ge", 0.375, 0.625, 0.1997], ["Ge", 0.625, 0.375, 0.1997], ["Ge", 0.875, 0.125, 0.1997], ["Ge", 0.625, 0.875, 0.1997], ["Ge", 0.875, 0.625, 0.1997], ["Ge", 0.0, 0.25, 0.1598], ["Ge", 0.25, 0.0, 0.1598], ["Ge", 0.0, 0.75, 0.1598], ["Ge", 0.25, 0.5, 0.1598], ["Ge", 0.5, 0.25, 0.1598], ["Ge", 0.75, 0.0, 0.1598], ["Ge", 0.5, 0.75, 0.1598], ["Ge", 0.75, 0.5, 0.1598], ["Ge", 0.125, 0.125, 0.1198], ["Ge", 0.375, 0.375, 0.1198], ["Ge", 0.125, 0.625, 0.1198], ["Ge", 0.375, 0.875, 0.1198], ["Ge", 0.625, 0.125, 0.1198], ["Ge", 0.875, 0.375, 0.1198], ["Ge", 0.625, 0.625, 0.1198], ["Ge", 0.875, 0.875, 0.1198], ["Ge", 0.0016, 0.0035, 0.0766], ["Ge", 0.2457, 0.2523, 0.0786], ["Ge", 0.0037, 0.5014, 0.081], ["Ge", 0.2549, 0.7489, 0.0787], ["Ge", 0.5038, 0.9928, 0.0781], ["Ge", 0.7547, 0.2423, 0.0793], ["Ge", 0.4999, 0.5005, 0.0828], ["Ge", 0.745, 0.7545, 0.0798], ["Ge", 0.1208, 0.385, 0.037], ["Ge", 0.3728, 0.1178, 0.0418], ["Ge", 0.1358, 0.8784, 0.0381], ["Ge", 0.381, 0.6163, 0.0401], ["Ge", 0.6283, 0.377, 0.0457], ["Ge", 0.874, 0.1285, 0.0319], ["Ge", 0.624, 0.865, 0.0325], ["Ge", 0.8793, 0.6315, 0.0451], ["Ge", 0.965, 0.3, 0.9961], ["Ge", 0.253, 0.0097, 0.9965], ["Ge", 0.988, 0.7654, 0.0046], ["Ge", 0.2736, 0.4816, 0.9984], ["Ge", 0.4822, 0.2716, 0.0104], ["Ge", 0.7746, 0.9673, 0.9922], ["Ge", 0.5391, 0.6896, 0.9975], ["Ge", 0.7582, 0.5011, 0.0096], ["P", 0.0301, 0.6532, 0.9264], ["Ca", 0.4155, 0.0853, 0.9144], ["O", 0.9552, 0.6536, 0.7186], ["O", 0.3576, 0.1056, 0.8547], ["O", 0.8552, 0.4067, 0.9821], ["O", 0.2642, 0.8383, 0.8654], ["N", 0.5409, 0.5847, 0.74], ["Ca", 0.7239, 0.8571, 0.8179], ["O", 0.2557, 0.7397, 0.6944], ["O", 0.8225, 0.2297, 0.5438], ["O", 0.7197, 0.2871, 0.4491], ["O", 0.9629, 0.4461, 0.8399], ["P", 0.0822, 0.0888, 0.4548], ["O", 0.0444, 0.5288, 0.9142], ["O", 0.5504, 0.0267, 0.6847], ["Ca", 0.2767, 0.3801, 0.884], ["Ca", 0.6831, 0.9441, 0.7242], ["N", 0.4949, 0.0953, 0.581], ["O", 0.2277, 0.2087, 0.9241], ["P", 0.9128, 0.389, 0.6821], ["P", 0.1393, 0.4445, 0.5588], ["Ca", 0.172, 0.408, 0.7388], ["O", 0.4789, 0.9394, 0.8254], ["O", 0.2217, 0.468, 0.5922], ["O", 0.7414, 0.5927, 0.7081], ["Ca", 0.6028, 0.3047, 0.8533], ["Ca", 0.2136, 0.2421, 0.5067], ["O", 0.4452, 0.8914, 0.7287], ["O", 0.6041, 0.6859, 0.8266], ["O", 0.5528, 0.2568, 0.9643], ["O", 0.6598, 0.0062, 0.7837], ["Ca", 0.9466, 0.6609, 0.7857], ["Ca", 0.3704, 0.7092, 0.7469], ["Ca", 0.0621, 0.7974, 0.6849], ["N", 0.2816, 0.524, 0.9499], ["P", 0.9675, 0.9645, 0.76], ["O", 0.9855, 0.9939, 0.447], ["O", 0.497, 0.3626, 0.7614], ["P", 0.4135, 0.2854, 0.7876], ["O", 0.1315, 0.1061, 0.9805], ["Ca", 0.3391, 0.8928, 0.4846], ["O", 0.8562, 0.7364, 0.6627], ["O", 0.6355, 0.6396, 0.4118], ["O", 0.6894, 0.4878, 0.8475], ["N", 0.1378, 0.6055, 0.4227], ["Ca", 0.9218, 0.9102, 0.9109], ["O", 0.1416, 0.5924, 0.773], ["P", 0.8638, 0.6283, 0.6879], ["N", 0.1094, 0.6886, 0.8366], ["O", 0.1227, 0.743, 0.9086], ["O", 0.4939, 0.2598, 0.631], ["O", 0.0505, 0.8909, 0.8618], ["O", 0.6152, 0.1112, 0.897], ["O", 0.0253, 0.2668, 0.9501], ["P", 0.3053, 0.7747, 0.6549], ["Ca", 0.3674, 0.4303, 0.6384], ["O", 0.6596, 0.178, 0.7418], ["O", 0.4567, 0.4784, 0.4395], ["O", 0.766, 0.4441, 0.5394], ["P", 0.195, 0.6066, 0.8123], ["P", 0.4745, 0.4656, 0.7292], ["O", 0.4058, 0.5748, 0.893], ["O", 0.0961, 0.3137, 0.5572], ["O", 0.1845, 0.0387, 0.4767], ["Ca", 0.8501, 0.512, 0.8877], ["O", 0.3506, 0.3437, 0.9998], ["O", 0.7379, 0.9879, 0.9431], ["O", 0.1328, 0.1582, 0.6357], ["O", 0.1154, 0.2837, 0.8537], ["O", 0.1222, 0.1278, 0.4139], ["O", 0.0239, 0.0653, 0.784], ["O", 0.0516, 0.0749, 0.914], ["P", 0.6354, 0.1369, 0.7821], ["O", 0.323, 0.6431, 0.8114], ["O", 0.7074, 0.2083, 0.81], ["P", 0.552, 0.3498, 0.9317], ["Ca", 0.8698, 0.5431, 0.5938], ["Ca", 0.2136, 0.0717, 0.7413], ["O", 0.4737, 0.9702, 0.4456], ["P", 0.4022, 0.045, 0.8186], ["O", 0.3912, 0.291, 0.5609], ["O", 0.0314, 0.525, 0.5622], ["O", 0.2794, 0.1009, 0.5598], ["N", 0.7392, 0.56, 0.7797], ["Ca", 0.4469, 0.7592, 0.8602], ["O", 0.6718, 0.3677, 0.9151], ["O", 0.2894, 0.0212, 0.7965], ["O", 0.2984, 0.2621, 0.7677], ["O", 0.9096, 0.867, 0.7834], ["O", 0.2097, 0.4632, 0.5217], ["O", 0.6681, 0.6074, 0.9851], ["O", 0.5584, 0.9014, 0.9067], ["Ca", 0.3057, 0.5894, 0.4755], ["P", 0.4351, 0.9571, 0.691], ["O", 0.088, 0.1897, 0.706], ["O", 0.5072, 0.4705, 0.949], ["O", 0.3366, 0.9727, 0.9591], ["O", 0.6825, 0.7617, 0.7503], ["O", 0.4743, 0.4834, 0.5809], ["O", 0.8169, 0.6665, 0.8375], ["O", 0.3406, 0.6626, 0.6336], ["Ca", 0.5045, 0.2854, 0.4628], ["O", 0.3305, 0.0469, 0.6906], ["Ca", 0.9099, 0.226, 0.7503], ["O", 0.0561, 0.6715, 0.9697], ["O", 0.4612, 0.6815, 0.9525], ["O", 0.7567, 0.9466, 0.8761], ["P", 0.1405, 0.7915, 0.8652], ["O", 0.5078, 0.4093, 0.5137], ["O", 0.0695, 0.9151, 0.7354], ["O", 0.3104, 0.7648, 0.4379], ["O", 0.2988, 0.274, 0.4466], ["O", 0.6832, 0.1496, 0.6216], ["O", 0.818, 0.3539, 0.6007], ["N", 0.6133, 0.2997, 0.5701], ["O", 0.3357, 0.7258, 0.5177], ["O", 0.4098, 0.3444, 0.8256], ["O", 0.8106, 0.3062, 0.6887], ["O", 0.5085, 0.4072, 0.6926], ["Ca", 0.8746, 0.3337, 0.4851], ["P", 0.1195, 0.2452, 0.6682], ["P", 0.5729, 0.1918, 0.6031], ["P", 0.0688, 0.378, 0.827], ["O", 0.981, 0.4003, 0.7187], ["O", 0.4606, 0.3081, 0.9031], ["P", 0.6604, 0.987, 0.9035], ["P", 0.1126, 0.1619, 0.94], ["O", 0.0562, 0.3332, 0.7871], ["O", 0.3453, 0.4999, 0.7308], ["O", 0.4269, 0.1483, 0.5098], ["P", 0.4051, 0.5664, 0.9352], ["Ca", 0.1384, 0.0733, 0.8428], ["O", 0.1848, 0.4715, 0.8291], ["Ca", 0.3321, 0.6341, 0.5697], ["P", 0.4991, 0.382, 0.5546], ["O", 0.0313, 0.1945, 0.4757], ["O", 0.5855, 0.1519, 0.4081], ["P", 0.6739, 0.6284, 0.7463], ["O", 0.8745, 0.0235, 0.7342], ["O", 0.9449, 0.4372, 0.4387], ["N", 0.4867, 0.1538, 0.7937], ["P", 0.4028, 0.1472, 0.5518], ["N", 0.4119, 0.8687, 0.656], ["O", 0.2168, 0.3353, 0.6732], ["O", 0.1985, 0.8391, 0.6353], ["Ca", 0.296, 0.0274, 0.6235], ["P", 0.7068, 0.5966, 0.8226], ["O", 0.0021, 0.3179, 0.6532], ["Ca", 0.9679, 0.2193, 0.5938], ["O", 0.9076, 0.7008, 0.9173], ["P", 0.7569, 0.3316, 0.5625], ["Ca", 0.6208, 0.2316, 0.6818], ["N", 0.8909, 0.5137, 0.6619], ["O", 0.8981, 0.8721, 0.9799]]}, "definitions": "The barrier for holes is the channel's valence edge less the insulator's, and that for electrons is the insulator's conduction edge less the channel's. By our own rule, the glass's valence edge passes over one filled level for every 20 anions, which in oxides usually puts it 0.2 to 0.7 eV under the highest, and with nitrogen can put it further. Its conduction edge passes over up to as many empty levels that are spread over fewer than ten atoms.", "run_times": ["r²SCAN and HSE06 on the channel's crystal in our DFT code (8 atoms): 44 s on 16 vCPUs (Intel Xeon).", "melt, quench and vibrations of the glass with PET-MAD, 6 runs (112 atoms): 1,315 to 1,462 s each on 4 vCPUs (Intel Xeon).", "r²SCAN relaxation of the glass in our DFT code, 6 runs (112 atoms): 296 to 621 s each on 16 vCPUs (AMD EPYC, Intel Xeon).", "levels of the glass in our DFT code, once with HSE06 and twice with dielectric-dependent PBE0, 6 runs (112 atoms): 212 to 486 s each on 16 vCPUs (AMD EPYC).", "melt and quench of the insulator on the channel with PET-MAD, 10 runs (242 atoms): 621 to 2,629 s each on 16 vCPUs (AMD EPYC, Intel Xeon).", "r²SCAN relaxation of the stack in our DFT code, 10 runs (242 atoms): 338 to 1,122 s each on 16 vCPUs (AMD EPYC, Intel Xeon)."]}